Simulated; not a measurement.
{"formula": "ScIr2Al", "space_group": "P4/mmm", "property": "electric field gradients and quadrupole couplings", "method": {"name": "r²SCAN", "program": "dft", "known_error": "These runs use's own PAW data, which differ from the ground state's."}, "notes": ["The gradients are for atoms at rest. Vzz is the tensor's principal value of largest size. A coupling is the size of eQVzz/h, for the isotope's tabulated quadrupole moment Q (Stone, IAEA, INDC(NDS)-0833, 2021).", "Spin–orbit coupling is left out, which can move the gradients at and beside Ir. In our tests it moved some heavy elements' by next to nothing, and Bi's in Bi₂Se₃ by over half."], "caution": "Some of these results are doubtful; see the notes after them.", "values": {"sites": {"Sc": {"Vzz_1e21_V_per_m2": -0.22, "asymmetry": 0.0, "isotope": "45Sc", "quadrupole_coupling_size_MHz": 1.17, "highest_NQR_line_MHz": 0.251}, "Ir": {"Vzz_1e21_V_per_m2": -9.34, "asymmetry": 0.08, "Vzz_axis": "at right angles to c", "isotope": "191Ir", "quadrupole_coupling_size_MHz": 184, "highest_NQR_line_MHz": 92.3}, "Al": {"Vzz_1e21_V_per_m2": 1.01, "asymmetry": 0.0, "isotope": "27Al", "quadrupole_coupling_size_MHz": 3.59, "highest_NQR_line_MHz": 1.08}}}, "structure": {"cell": {"a": 4.346, "c": 3.155}, "sites": [["Sc", "1a", 0, 0, 0], ["Ir", "2e", 0, 0.5, 0.5], ["Al", "1c", 0.5, 0.5, 0]], "relaxed_in": "r²SCAN", "starting_structure": "a calculated one from the Open Quantum Materials Database"}, "ground_state": {"method": "r²SCAN", "program": "dft", "energy_above_hull_meV_per_atom": 21, "magnetic_order": "none"}, "notes_on_the_results": {"notes": ["Among the atoms of Ir, Vzz lies along 2 different directions.", "By Löwdin's projections in the DFT code, Ir's d orbitals hold 8.13 electrons, and dxy + dx²−y² − (dxz + dyz)/2 − dz² is +0.01, with z along the axis of Vzz. These counts move charge from anions to cations, so they compare only between sites with like neighbours, and to about 0.03 electron. A positive imbalance makes Vzz more positive, but uneven p orbitals, which aren't counted, often outweigh it.", "The gradient at Ir is less sure than the known error says.", "At Sc and Al, a coarser mesh of k-points may change the gradient by up to a quarter, or by 0.04 × 10²¹ V/m² where it is small.", "The remaining notes are on the crystal's structure and ground state.", "The crystal lies 21 meV per atom above another structure of this formula, one from the Materials Project in space group Fm-3m."]}, "run_times": {"this_property": ["r²SCAN single point with electric field gradients (4 atoms, 16,200 k-points): 85 s on 4 vCPUs (Intel Xeon).", "r²SCAN single point with electric field gradients on a coarser k-mesh as a check (4 atoms, 6,656 k-points): 41 s on 4 vCPUs (Intel Xeon).", "r²SCAN single point (4 atoms, 3,388 k-points): 16 s on 4 vCPUs (AMD EPYC).", "Together these used 9.5 vCPU-minutes."]}}